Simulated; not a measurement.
{"formula": "CaBi2SnO8", "space_group": "Cmmm", "property": "orbital make-up of the electronic states", "method": {"name": "r²SCAN, with Löwdin's projections of the states", "program": "our DFT code", "known_error": "In our tests on 61 crystals, our DFT code and VASP agreed within 0.05 eV on a centre and 1 point on a share nine times in ten, but another choice of orbitals often changes a share by 10 to 60% of itself, and typically moves a centre by 0.1 eV, or by 0.3 for an early metal's d and 0.7 for a metal's p."}, "notes": ["Our DFT code projects the states on free atoms' orbitals, made orthogonal by Löwdin's method, and our own script averages over energy, so counts and shares are approximate.", "A shell's centre is the mean energy of the middle 80% of its filled states, over all its element's atoms, and its marks are the means around their 10% and 90% points. Its count includes its share of the bonds, so a formally empty shell has one too.", "What a shell has below the lowest energy that is counted, as in the 2s bands of N, O and F, is left out, so its count can be short.", "Energies are from the valence-band top, and states are counted down to −12 eV, or −17 for Bi 6s and Sn 5s. A shell may have gaps between its marks, so its centre is a mean and needn't be a level. Weight in a distant band can pull a mark far out, and the centre too.", "The shares of the highest filled and the lowest empty state are means over any states that are degenerate with them. Those within 0.3 eV can differ, since a flatter band nearby can outweigh that state.", "The rest of the states lies in shells that aren't named, such as most elements' outer s, or in no orbital, as between the atoms. Most metals' empty p shells aren't projected on, so their neighbours' counts and shares take in part of that weight.", "The empty d shell of Ca is projected on for the shares, and not for the counts.", "The d shell of Ca is wide enough to take in part of the neighbours' states, so its weight in the filled states can be too high.", "These states are calculated without spin–orbit coupling, which would split Bi 6p and Sn 5p.", "The remaining notes are on the crystal's structure and ground state.", "The ground state's two gaps alone don't show whether spin–orbit coupling has inverted the bands.", "The gap of an oxide of Zn, Cd, In or tetravalent Sn in r²SCAN is often half the real one."], "values": {"filled_shells": {"Bi 6s": {"electrons_per_atom": 1.0, "centre_eV": -9.01, "lower_mark_eV": -10.6, "upper_mark_eV": -7.4}, "Bi 6p": {"electrons_per_atom": 1.1, "centre_eV": -3.96, "lower_mark_eV": -5.3, "upper_mark_eV": -2.4}, "Sn 5s": {"electrons_per_atom": 0.7, "centre_eV": -6.44, "lower_mark_eV": -10.7, "upper_mark_eV": -4.0}, "Sn 5p": {"electrons_per_atom": 0.9, "centre_eV": -3.72, "lower_mark_eV": -5.8, "upper_mark_eV": -2.2}, "O 2p": {"electrons_per_atom": 5.0, "centre_eV": -2.02, "lower_mark_eV": -5.1, "upper_mark_eV": -0.7}}, "shares_within_0.3_eV_of_the_valence_band_top_percent": {"O 2p": 99, "the rest": 1}, "shares_within_0.3_eV_of_the_conduction_band_bottom_percent": {"O 2p": 48, "Bi 6s": 24, "Sn 5s": 5, "Ca 3d": 1, "the rest": 22}, "shares_of_the_highest_filled_state_percent": {"O 2p": 100}, "shares_of_the_lowest_empty_state_percent": {"O 2p": 42, "Bi 6s": 25, "Sn 5s": 6, "Ca 3d": 1, "the rest": 26}}, "structure": {"cell": {"a": 6.79, "b": 7.122, "c": 6.729}, "sites": [["Ca", "2a", 0, 0, 0], ["Bi", "4l", 0, 0.5, 0.2515], ["Sn", "2d", 0, 0, 0.5], ["O", "4i", 0, 0.3181, 0], ["O", "4j", 0, 0.3016, 0.5], ["O", "8o", 0.1976, 0, 0.2716]], "relaxed_in": "r²SCAN", "starting_structure": "a calculated one from the Alexandria database"}, "ground_state": {"method": "r²SCAN", "program": "our DFT code", "energy_above_hull_meV_per_atom": 71, "magnetic_order": "none"}, "run_times": {"this_property": ["Our DFT code, r²SCAN single point with density of states, 2 runs (12 atoms, 294 k-points, 1,089-point k-mesh for the density of states): 16 s each on 16 vCPUs (AMD EPYC).", "Of these, the runs added for the analysis of the shells (methods run: r²SCAN) used 4.3 vCPU-minutes.", "Of these, the runs added for the analysis of the band edges (methods run: r²SCAN) used 4.3 vCPU-minutes.", "A calculation may also rest on runs that weren't added for it."]}}